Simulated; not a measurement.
{"formula": "SrMn6O12", "space_group": "C2/m", "property": "orbital make-up of the electronic states", "method": {"name": "r²SCAN+U (U = 1.7 eV on Mn), with Löwdin's projections of the states", "program": "our DFT code", "known_error": "In our tests on eleven compounds of Cr to Ni, VASP's U, which acts on other orbitals than our DFT code's, gave the d states 1 to 9 points more of the valence edge, in one made the lowest empty state another band's, and moved the d states' centre up by up to 0.4 eV and the anion's p down by up to 0.6 in the five where those were compared, while another choice of orbitals often changes a share by 10 to 60% of itself."}, "notes": ["Our DFT code projects the states on free atoms' orbitals, made orthogonal by Löwdin's method, and our own script averages over energy, so counts and shares are approximate.", "A shell's centre is the mean energy of the middle 80% of its filled states, over all its element's atoms, and its marks are the means around their 10% and 90% points. Its count includes its share of the bonds, so a formally empty shell has one too.", "What a shell has below the lowest energy that is counted, as in the 2s bands of N, O and F, is left out, so its count can be short.", "Energies are from the valence-band top, and states are counted down to −12 eV. A shell may have gaps between its marks, so its centre is a mean and needn't be a level. Weight in a distant band can pull a mark far out, and the centre too.", "The U lowers the filled states of the shell that it acts on and raises the empty ones, so these figures depend on its size.", "The shares of the highest filled and the lowest empty state are means over any states that are degenerate with them. Those within 0.3 eV can differ, since a flatter band nearby can outweigh that state.", "The rest of the states lies in shells that aren't named, such as most elements' outer s, or in no orbital, as between the atoms. Most metals' empty p shells aren't projected on, so their neighbours' counts and shares take in part of that weight.", "The empty d shell of Sr is projected on for the shares, and not for the counts.", "The d shell of Sr is wide enough to take in part of the neighbours' states, so its weight in the filled states can be too high.", "The remaining notes are on the crystal's structure and ground state.", "In our tests on oxides, the gap in r²SCAN with a U missed measured ones by 0.5 eV on average, and was about as often too wide as too narrow.", "r²SCAN+U can choose the wrong magnetic order, or give one to a crystal that really has none."], "caution": "The crystal's structure or ground state is in some doubt; see the notes after the results.", "values": {"filled_shells": {"Mn 3d": {"electrons_per_atom": 4.8, "centre_eV": -5.0, "lower_mark_eV": -7.3, "upper_mark_eV": -2.3}, "O 2p": {"electrons_per_atom": 5.0, "centre_eV": -4.38, "lower_mark_eV": -6.9, "upper_mark_eV": -2.2}}, "shares_within_0.3_eV_of_the_valence_band_top_percent": {"Mn 3d": 49, "O 2p": 44, "Sr 4d": 1, "the rest": 6}, "shares_within_0.3_eV_of_the_conduction_band_bottom_percent": {"Mn 3d": 61, "O 2p": 30, "Sr 4d": 1, "the rest": 8}, "shares_of_the_highest_filled_state_percent": {"O 2p": 47, "Mn 3d": 47, "Sr 4d": 1, "the rest": 5}, "shares_of_the_lowest_empty_state_percent": {"Mn 3d": 63, "O 2p": 27, "Sr 4d": 2, "the rest": 9}}, "structure": {"cell": {"a": 13.386, "b": 8.633, "c": 9.561, "beta": 131.48}, "sites": [["Sr", "4g", 0, 0.2265, 0], ["Mn", "4i", 0.1621, 0, 0.8174], ["Mn", "4i", 0.361, 0, 0.5396], ["Mn", "8j", 0.1447, 0.1665, 0.4733], ["Mn", "8j", 0.1629, 0.3324, 0.8158], ["O", "4i", 0.1378, 0, 0.5956], ["O", "4i", 0.1679, 0, 0.3608], ["O", "4i", 0.1968, 0, 0.0487], ["O", "4i", 0.4549, 0, 0.2577], ["O", "8j", 0.0385, 0.1634, 0.7354], ["O", "8j", 0.1363, 0.3361, 0.5848], ["O", "8j", 0.1625, 0.3265, 0.3499], ["O", "8j", 0.2138, 0.3344, 0.082]], "relaxed_in": "r²SCAN+U (U = 1.7 eV on Mn)", "starting_structure": "a guess, made by putting other elements into another crystal's structure, and relaxing or resizing it with learned potentials"}, "ground_state": {"method": "r²SCAN+U", "program": "our DFT code", "energy_above_hull_meV_per_atom": 0, "magnetic_order": "antiferromagnetic"}, "notes_on_the_results": {"notes": ["The remaining notes are on the crystal's structure and ground state.", "The electrons with a U may settle in several states, and this is the lowest that a search found in this cell."]}, "run_times": {"this_property": ["Our DFT code, r²SCAN+U single point with density of states, 2 runs (76 atoms, 48 k-points, 256-point k-mesh for the density of states, spin-polarised): 16 to 17 min each on 16 vCPUs (AMD EPYC).", "Of these, the runs added for the analysis of the shells (methods run: r²SCAN+U) used 4.5 vCPU-hours.", "Of these, the runs added for the analysis of the band edges (methods run: r²SCAN+U) used 4.4 vCPU-hours.", "A calculation may also rest on runs that weren't added for it."]}}